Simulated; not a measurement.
{"formula": "BaMgAg4In2", "space_group": "R-3m", "property": "relaxed structure and formation energy", "method": {"name": "r²SCAN", "program": "dft", "known_error": "On alloys and other crystals with few anions or none in our tests, it missed measured formation enthalpies by 0.05 eV per atom and volumes by 1.5% on average. Its competing phases and elements may have used any of our builds. Put on one zero, their energies agreed within 0.13 meV per atom in nine of ten, but about one magnetic run in fifty ended in another state."}, "notes": ["A learned potential took the relaxation's first steps, and DFT finished it. No distortion of lower symmetry was looked for, except any that an order of spins or orbitals brings, so the crystal may be unstable against one.", "The hull is built from a list of measured and predicted phases of these elements, in the same method. Most of those were relaxed by a learned potential and then loosely by DFT, which in a few left the potential's cell as it was.", "In our tests the cohesive energies of 22 transition metals missed by 0.4 eV per atom on average, and a compound carries its elements' errors in proportion.", "The states at the Fermi level are averaged over about 0.1 eV.", "A label such as Ag1 counts that element's sites, in the structure's order.", "The formation energy is relative to bcc Ba, hcp Mg, fcc Ag and tetragonal In.", "Our list of phases has no other structure of this formula, so none was compared."], "structure": {"cell": {"a": 4.722, "c": 29.508}, "sites": [["Ba", "3a", 0, 0, 0], ["Mg", "3b", 0, 0, 0.5], ["Ag", "6c", 0, 0, 0.1382], ["Ag", "6c", 0, 0, 0.4082], ["In", "6c", 0, 0, 0.2396]], "relaxed_in": "r²SCAN", "before_relaxation": {"source": "a calculated one from the Alexandria database", "space_group": "R-3m", "cell": {"a": 4.806, "c": 29.059}, "sites": [["Ba", "3a", 0, 0, 0], ["Mg", "3b", 0, 0, 0.5], ["Ag", "6c", 0, 0, 0.1365], ["Ag", "6c", 0, 0, 0.4064], ["In", "6c", 0, 0, 0.2403]]}}, "values": {"formation_energy_eV_per_atom": -0.218, "energy_above_hull_meV_per_atom": 93, "cohesive_energy_eV_per_atom": 2.72, "band_gap_eV": 0.0, "states_at_fermi_level_per_eV_per_atom": 0.46, "unenhanced_sommerfeld_coefficient_mJ_per_K2_per_mol_of_atoms": 1.07, "density_g_per_cm3": 7.19, "volume_Å3_per_atom": 23.75, "magnetic_order": "none", "dimensions_of_bonding": 3, "is_polar": false, "nearest_neighbours_Å": {"Mg–Ag": 2.71, "Ag–In": 2.78, "Ba–Ag": 3.51}, "neighbours": {"Ba": "6 Ag at 3.51 Å and 6 In at 3.88 Å", "Mg": "8 Ag (2 at 2.71 and 6 at 2.85 Å) [cube]", "Ag1": "3 Mg at 2.85 Å, 4 In (1 at 2.99 and 3 at 3.03 Å) and 6 Ag (3 at 3.20 and 3 at 3.31 Å)", "Ag2": "1 Mg at 2.71 Å, 3 In at 2.78 Å, 3 Ag at 3.31 Å and 3 Ba at 3.51 Å", "In": "7 Ag (3 at 2.78, 1 at 2.99 and 3 at 3.03 Å), 3 Mg at 3.47 Å and 3 Ba at 3.88 Å"}, "lowest_mixture_of_other_formulas": [{"formula": "Mg3Ag13", "space_group": "P4mm", "share_of_atoms": 0.5, "formation_energy_eV_per_atom": -0.098, "structure_is_by_analogy": true}, {"formula": "BaIn2", "space_group": "Imma", "share_of_atoms": 0.375, "formation_energy_eV_per_atom": -0.655, "structure_is_from": "the Materials Project"}, {"formula": "MgAg3", "space_group": "Cmcm", "share_of_atoms": 0.125, "formation_energy_eV_per_atom": -0.13, "structure_is_by_analogy": true}], "energy_above_that_mixture_meV_per_atom": 93}, "notes_on_the_results": {"notes": ["No lower state came from starting with parallel spins."]}, "run_times": {"relaxation_and_ground_state": ["The learned potential PET-MAD, first guess at the structure, which DFT may not use (8 atoms): 10 s on 4 vCPUs (Intel Xeon).", "r²SCAN single point, 5 runs (8 atoms): from 9 s (242 k-points, light settings) to 16 s (578 k-points) on 4 vCPUs (AMD EPYC), summing to 64 s.", "r²SCAN relaxation, 2 runs (8 atoms, 5 steps): 10 s (256 k-points) and 12 s (578 k-points) on 16 vCPUs (AMD EPYC).", "r²SCAN single point with band energies (8 atoms, 338 k-points, bands at 150 k-points): 11 s on 16 vCPUs (AMD EPYC).", "Together these used 14 vCPU-minutes."]}}